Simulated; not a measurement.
{"formula": "BaPt2InSn", "space_group": "P2_1/m", "property": "Mössbauer parameters", "of": {"nucleus": "119Sn"}, "method": {"name": "r²SCAN", "program": "dft", "known_error": "In our tests its isomer shifts missed 27 measured ones by 0.12 mm/s on average, and its splittings were typically a quarter off, and too large for tin(II)."}, "notes": ["The parameters are for atoms at rest. Velocities are for the γ ray of 23.87 keV. The splitting has the sign of eQVzz, for the excited level's tabulated quadrupole moment Q of −132 mb (Stone, IAEA, INDC(NDS)-0833, 2021).", "The isomer shift is against CaSnO₃ or SnO₂, from the density at the nucleus by a straight line that is fitted to the measured shifts of 27 sites. How well it ranks similar crystals hasn't been tested.", "Spin–orbit coupling is left out, which can move the gradients at and beside Pt, In and Sn. In our tests it moved some heavy elements' by next to nothing, and Bi's in Bi₂Se₃ by over half.", "Where the asymmetry is near 1, the signs and Vzz's axis say little."], "structure": {"cell": {"a": 4.891, "b": 4.713, "c": 10.594, "beta": 92.58}, "sites": [["Ba", "2e", 0.2351, 0.25, 0.2447], ["Pt", "2e", 0.2695, 0.25, 0.633], ["Pt", "2e", 0.8202, 0.25, 0.0034], ["In", "2e", 0.756, 0.25, 0.502], ["Sn", "2e", 0.3058, 0.25, 0.8889]], "relaxed_in": "r²SCAN", "starting_structure": "a calculated one from the Open Quantum Materials Database"}, "values": {"sites": {"Sn": {"isomer_shift_mm_per_s": 1.76, "quadrupole_splitting_mm_per_s": -0.51, "Vzz_1e21_V_per_m2": 5.59, "asymmetry": 0.82, "Vzz_axis": "towards a neighbouring Pt"}}}, "ground_state": {"method": "r²SCAN", "program": "dft", "energy_above_hull_meV_per_atom": 0, "magnetic_order": "none"}, "notes_on_the_results": {"notes": ["By Löwdin's projections, Sn's valence shell holds 1.41 s and 2.68 p electrons, of which the p orbital along the axis of Vzz holds 0.86 electrons, and the two across it 0.91 each on average. These counts move charge from anions to cations, so they compare only between sites with like neighbours, and to about 0.03 electron. In our tests an imbalance of under 0.2 electron followed the gradient poorly. In a few test crystals an s electron was worth about +3.6 mm/s of shift, and a p electron −0.4."]}, "run_times": {"this_property": ["r²SCAN single point with electric field gradients, 2 runs (10 atoms): 29 s (756 k-points) and 41 s (1,690 k-points) on 16 vCPUs (AMD EPYC).", "r²SCAN single point (10 atoms, 360 k-points): 15 s on 16 vCPUs (AMD EPYC).", "Together these used 23 vCPU-minutes."]}}